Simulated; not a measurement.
{"formula": "CaAg2ZrF8", "space_group": "I-4", "property": "refractive index and optical absorption", "method": {"name": "r²SCAN by independent particles, moved to HSE06's gap, without excitons, local fields, phonons or spin–orbit coupling", "program": "dft", "known_error": "In our tests on 54 crystals with direct gaps over 1.2 eV, it missed the refractive index measured below the gap by 3% on average, while Abbe numbers were about a quarter too high, and absorption near the edge was often only half the measured."}, "notes": ["The onsets rest on HSE06's gap, which is too narrow in such halides, and leave out excitons, which lower a real edge and so take back part of that error. In our tests on five, that gap lay from 1.5 eV under the measured edge of absorption to 0.3 above it.", "The remaining notes are on the crystal's structure and ground state.", "r²SCAN puts Cu's and Ag's filled d levels too high, so such a compound's gap is typically 1 to 2 eV too narrow, and can close."], "caution": "Some of these results are doubtful; see the notes after them.", "values": {"refractive_index_at_long_wavelengths": 1.6, "electronic_permittivity": 2.56, "refractive_index_at_589_nm": 1.61, "birefringence_at_long_wavelengths": 0.0, "birefringence_at_589_nm": 0.001, "abbe_number": 60, "onset_of_direct_absorption_at_1_per_μm_eV": 5.22, "onset_above_band_gap_eV": 0.85, "onset_of_direct_absorption_at_10_per_μm_eV": 6.75, "direct_absorption_at_589_nm_per_μm": 0, "efficiency_of_an_ideal_solar_cell_0.5_μm_thick_by_direct_absorption_percent": 0.0}, "structure": {"cell": {"a": 5.786, "c": 10.051}, "sites": [["Ag", "2a", 0, 0, 0], ["Ag", "2c", 0, 0.5, 0.25], ["Ca", "2b", 0, 0, 0.5], ["Zr", "2d", 0, 0.5, 0.75], ["F", "8g", 0.1566, 0.3341, 0.9172], ["F", "8g", 0.1869, 0.2121, 0.679]], "relaxed_in": "r²SCAN", "starting_structure": "a calculated one, made by putting other elements into a structure from the Materials Project or the Crystallography Open Database and relaxing it with the learned potential PET-OMat"}, "ground_state": {"method": "r²SCAN", "program": "dft", "energy_above_hull_meV_per_atom": 36, "magnetic_order": "none"}, "notes_on_the_results": {"notes": ["Every transition is moved up by 1.52 eV, which makes the least direct gap 4.37 eV, as in HSE06. That is also its band gap.", "The transition across r²SCAN's least direct gap, at Γ, is weak: its Kane energy 2|p|²/m is 0.01 eV, as a mean over polarisations (0.00 across c and 0.03 along c). No transition at that point up to 3.0 eV higher has a mean Kane energy of 1 eV.", "Direct absorption that is under 1 per μm, but can still matter in a thick piece, begins at the least direct gap of 4.37 eV.", "Some polarisation reaches 1 per μm at 5.09 eV, and at 5.57 eV all of them do, a spread of 0.48 eV. By axis, it is first reached at 5.09 eV across c and 5.57 eV along c.", "Up to 11 eV, the mean ε₂, smoothed, has peaks of 0.66 at 6.8 eV, 1.2 at 7.9 eV and 2.1 at 9.6 eV.", "Spin–orbit coupling, which is left out, narrows the band gap by 0.06 eV, and may move the onsets by as much."]}, "run_times": {"this_property": ["HSE06 single point with band energies (12 atoms, 4×4×4 k-mesh, bands at 1 k-point): 29 s on 16 vCPUs (AMD EPYC).", "r²SCAN single point with independent-particle optics, 2 runs (12 atoms, 5×5×5 k-mesh): 18 s (1 k-point for the optics, 30 empty bands) and 2.4 min (47 empty bands) on 4 vCPUs (AMD EPYC).", "Together these used 18 vCPU-minutes."]}}